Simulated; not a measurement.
{"formula": "Co2Ni3Rh2", "space_group": "C2/m", "property": "magnetocrystalline anisotropy and orbital moments", "method": {"name": "r²SCAN with spin–orbit coupling, in the projected form, by second variation, summed by tetrahedra, without the spins' canting", "program": "dft", "known_error": "On 20 ferromagnetic metals in our tests, given their measured structures and orders, it had the measured easy direction for 16 and the anisotropy constant within a factor of two for 10, but another order can reverse its sign. r²SCAN has no unique form for spins that can tilt. On 60 random magnets with small cells, in the DFT code but with smearing, older PAW data and coarser k-meshes, the spin–orbit part in its multicollinear form, which we trust less, differed from the projected form's by a median of 21%, and had the other sign for 6."}, "notes": ["The anisotropy field is 2K/M, the magnetic hardness is √(K/μ₀M²), and the bound on the energy product is for a coercivity as large as that field.", "The anisotropy is for 0 K, and includes the dipolar energy. We haven't tested the orbital moments against measurements.", "An element's sites are numbered as they come in the structure.", "The remaining notes are on the crystal's structure and ground state.", "r²SCAN puts the magnetic metals Cr, Fe and Co too low in energy beside many of their compounds, so one that has been made can seem unstable, most of all where that element is among its competing phases.", "r²SCAN can give a metal moments that are too large, or that the real one lacks, and can choose the wrong order."], "caution": "Some of these results are doubtful; see the notes after them.", "values": {"anisotropy_constant_MJ_per_m3": 0.32, "anisotropy_energy_meV_per_magnetic_atom": 0.033, "easy_axis": "[0.42 0 1]", "hard_axis": "[1 0 −0.73]", "direction_is_clear_of_the_k_point_error": true, "anisotropy_field_T": 0.7, "magnetic_hardness_parameter": 0.55, "bound_on_the_energy_product_kJ_per_m3": 258, "spin_magnetisation_T": 1.14, "orbital_moments_μB": {"spins along [0.42 0 1]": {"Co": 0.091, "Ni1": 0.065, "Ni2": 0.058, "Rh": 0.05}, "spins along b": {"Co": 0.09, "Ni1": 0.057, "Ni2": 0.059, "Rh": 0.051}}}, "structure": {"cell": {"a": 8.1, "b": 3.63, "c": 5.651, "beta": 97.83}, "sites": [["Co", "4i", 0.4289, 0, 0.2802], ["Ni", "2a", 0, 0, 0], ["Ni", "4i", 0.2873, 0, 0.8703], ["Rh", "4i", 0.1412, 0, 0.4192]], "relaxed_in": "r²SCAN", "starting_structure": "a calculated one from the Alexandria database"}, "ground_state": {"method": "r²SCAN", "program": "dft", "energy_above_hull_meV_per_atom": 45, "magnetic_order": "ferromagnetic"}, "notes_on_the_results": {"notes": ["Spin–orbit coupling is added to the collinear state by second variation. In r²SCAN the spin moments within atomic spheres are Co 2.15, Ni1 0.93, Ni2 0.89, Rh 0.78 μB. The magnetic atoms are taken to be those of Co, Ni1 and Ni2.", "The easiest direction is [0.42 0 1]. Spins along b cost 0.0326 meV per magnetic atom more, and along [1 0 −0.73], the hardest, 0.1172. The barrier between the first two is K = 0.317 MJ/m³, to within about 0.039 from the k-points and how they are summed.", "In meV per magnetic atom, the energy along b less that along [0.42 0 1] is made of +0.0223 from spin–orbit coupling in second variation with smearing, +0.0080 from removing the smearing and +0.0023 from the dipolar fields between the atoms (without a sample's shape). Half the change in each element's spin–orbit energy is Co +0.0724, Ni −0.0604, Rh +0.0102. That splits what two elements cause together equally between them, and would add up to the first part if second order were exact.", "Orbital moments are means over a site's atoms, projected on orthogonalised (Löwdin) atomic orbitals, in second variation, and positive where parallel to the atom's spin.", "The elements' parts nearly cancel, so second variation may be far off a self-consistent result.", "The dipolar part is summed over the spin density of the run without spin–orbit coupling. It leaves out each atom's field on itself, taking an atom to be all the points that lie nearest to it.", "In its projected form, r²SCAN sees the spin density only along the direction that is being tested, so a tilt of the spins away from that direction has no exchange field. Symmetry lets the spins cant when they lie along some of these directions. The projected form leaves out the energy of that canting, which can exceed the whole anisotropy, and reverse its sign.", "The finest k-mesh has 12,960 points. The directions' energies are summed on it by tetrahedra, which have no smearing but converge more slowly with the k-mesh. The density, the spin and orbital moments and the elements' shares have a Gaussian smearing of 0.1 eV. The PAW data and the cutoff, of 561 eV, are the defaults of the DFT code.", "The remaining notes are on the crystal's structure and ground state.", "The ground state leaves out spin–orbit coupling, which is strong on Rh, and can change or remove the moments, and with them the order and any gap."]}, "run_times": {"this_property": ["r²SCAN single point (7 atoms, 480 k-points, spin-polarised): 47 s on 8 vCPUs (Intel Xeon).", "NumPy and SciPy, dipolar sum over the spin density: 4 s on 8 vCPUs (Intel Xeon).", "r²SCAN single point with force-theorem magnetic anisotropy, continued from the converged state, 2 runs (7 atoms, 480 k-points, spin-polarised): 6.3 min (3,840-point k-mesh for the non-self-consistent bands) and 22 min (12,960-point k-mesh for the non-self-consistent bands) on 8 vCPUs (Intel Xeon).", "Together these used 3.8 vCPU-hours."]}}